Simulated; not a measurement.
{"formula": "PrAl3(BO3)4", "space_group": "C2/c", "property": "orbital make-up of the electronic states", "method": {"name": "r²SCAN, with Löwdin's projections of the states", "program": "our DFT code", "known_error": "In our tests on 61 crystals, our DFT code and VASP agreed within 0.05 eV on a centre and 1 point on a share nine times in ten, but another choice of orbitals often changes a share by 10 to 60% of itself, and typically moves a centre by 0.1 eV, or by 0.3 for an early metal's d and 0.7 for a metal's p."}, "notes": ["Our DFT code projects the states on free atoms' orbitals, made orthogonal by Löwdin's method, and our own script averages over energy, so counts and shares are approximate.", "A shell's centre is the mean energy of the middle 80% of its filled states, over all its element's atoms, and its marks are the means around their 10% and 90% points. Its count includes its share of the bonds, so a formally empty shell has one too.", "What a shell has below the lowest energy that is counted, as in the 2s bands of N, O and F, is left out, so its count can be short.", "Energies are from the valence-band top, and states are counted down to −12 eV. A shell may have gaps between its marks, so its centre is a mean and needn't be a level. Weight in a distant band can pull a mark far out, and the centre too.", "The shares of the highest filled and the lowest empty state are means over any states that are degenerate with them. Those within 0.3 eV can differ, since a flatter band nearby can outweigh that state.", "The rest of the states lies in shells that aren't named, such as most elements' outer s, or in no orbital, as between the atoms. Most metals' empty p shells aren't projected on, so their neighbours' counts and shares take in part of that weight.", "The d shell of Pr is wide enough to take in part of the neighbours' states, so its weight in the filled states can be too high.", "The remaining notes are on the crystal's structure and ground state.", "Pr is calculated as trivalent, with its 4f electrons held in the core, so their moment and levels are left out. Its PAW file is pslibrary's, regenerated with an added f projector that was set by agreement with VASP.", "Pr's filled 4f level can really lie above the anions' bands, and narrow the gap greatly.", "The gap in r²SCAN is usually too narrow, unless a real 4f level lies inside it."], "structure": {"cell": {"a": 7.282, "b": 9.377, "c": 11.157, "beta": 103.49}, "sites": [["Pr", "4e", 0, 0.0379, 0.25], ["Al", "4e", 0, 0.5899, 0.25], ["Al", "8f", 0.0556, 0.251, 0.5286], ["B", "8f", 0.1925, 0.3159, 0.2222], ["B", "8f", 0.2478, 0.4709, 0.9938], ["O", "8f", 0.0614, 0.2454, 0.1365], ["O", "8f", 0.0941, 0.3982, 0.9252], ["O", "8f", 0.0964, 0.0999, 0.9402], ["O", "8f", 0.1604, 0.2622, 0.7055], ["O", "8f", 0.1861, 0.4584, 0.2432], ["O", "8f", 0.2489, 0.1189, 0.4958]], "relaxed_in": "r²SCAN", "starting_structure": "a calculated one from the Materials Project"}, "values": {"filled_shells": {"Pr 5d": {"electrons_per_atom": 1.1, "centre_eV": -3.01, "lower_mark_eV": -6.1, "upper_mark_eV": -1.1}, "Al 3p": {"electrons_per_atom": 0.7, "centre_eV": -4.63, "lower_mark_eV": -7.1, "upper_mark_eV": -2.0}, "B 2p": {"electrons_per_atom": 1.0, "centre_eV": -4.76, "lower_mark_eV": -6.6, "upper_mark_eV": -2.5}, "O 2p": {"electrons_per_atom": 5.0, "centre_eV": -3.04, "lower_mark_eV": -6.6, "upper_mark_eV": -0.7}}, "shares_within_0.3_eV_of_the_valence_band_top_percent": {"O 2p": 96, "B 2p": 1, "Pr 5d": 1, "the rest": 2}, "shares_within_0.3_eV_of_the_conduction_band_bottom_percent": {"Pr 5d": 75, "B 2p": 12, "O 2p": 9, "Al 3p": 1, "the rest": 4}, "shares_of_the_highest_filled_state_percent": {"O 2p": 97, "B 2p": 1, "the rest": 2}, "shares_of_the_lowest_empty_state_percent": {"Pr 5d": 74, "B 2p": 13, "O 2p": 8, "Al 3p": 1, "the rest": 4}}, "ground_state": {"method": "r²SCAN", "program": "our DFT code", "energy_above_hull_meV_per_atom": 0, "magnetic_order_without_4f_moments": "none"}, "run_times": {"this_property": ["Our DFT code, r²SCAN single point with density of states (40 atoms, 75 k-points, 500-point k-mesh for the density of states): 63 s on 16 vCPUs (AMD EPYC)."]}}